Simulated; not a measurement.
{"formula": "PuBr3Cl", "space_group": "Imma", "property": "magnetic ordering temperature, exchange couplings and magnons", "method": {"name": "r²SCAN+rVV10 fit to collinear orders' energies, with a classical Monte Carlo", "program": "The DFT code and UppASD 6.0.2", "known_error": "Our tests had too few crystals with such spins to give its error."}, "notes": ["These values belong to the calculated collinear order, which may well not be the real one, and another order would have others.", "The couplings are from the energies of collinear orders, with the relaxed crystal held. 13 runs were made, in cells of up to 20 atoms. The k-meshes have 30 to 64 points.", "The Curie–Weiss temperature is much rougher than an ordering temperature, and can have the wrong sign where couplings compete.", "With the same couplings, quantum spins S would have mean-field and Curie–Weiss temperatures (S + 1)/S times as large as these classical ones.", "The remaining notes are on the crystal's structure and ground state.", "A partly filled 5f shell has several states in r²SCAN, and a calculation can end in one that is up to 0.1 eV per atom above the lowest, with another gap and another ranking of the magnetic orders.", "r²SCAN puts the filled 5f levels of plutonium too high and the empty ones too low, so the real gap may be much wider than r²SCAN's, as it was by 1.5 to 2 eV in our tests of three dioxides.", "With spin–orbit coupling a gap in r²SCAN+rVV10 is usually too narrow, so it needn't be nearer the real one than the gap without.", "r²SCAN+rVV10 can choose the wrong magnetic order, or give one to a crystal that really has none."], "caution": "Some of these results are doubtful; see the notes after them.", "structure": {"cell": {"a": 8.44, "b": 9.073, "c": 8.646}, "sites": [["Pu", "4c", 0.25, 0.25, 0.25], ["Br", "4e", 0, 0.25, 0.0324], ["Br", "8g", 0.25, 0.5427, 0.25], ["Cl", "4e", 0, 0.25, 0.4431]], "relaxed_in": "r²SCAN+rVV10", "starting_structure": "a calculated one from the Alexandria database"}, "values": {"neel_temperature_K": null}, "ground_state": {"method": "r²SCAN+rVV10", "program": "dft", "energy_above_hull_meV_per_atom": 46, "magnetic_order": "antiferromagnetic", "kind_of_order_is_decided_in_this_method": false}, "notes_on_the_results": {"notes": ["The fit is too poor for any of the figures below to be given as a value. Such a misfit comes from couplings of more than two spins, from orbitals that are filled differently in different orders, or from longer couplings than could be fitted.", "They are fitted to E = −Σ J e·e over pairs of unit vectors, so a positive J favours parallel spins. There are 5 couplings, out to 8.4 Å, which take in those of longer bonds. Of the couplings, 3 are too small to tell from none, and taken as none. The fit misses the energies by 17 meV per spin, where those energies span 110 meV per spin. The spins are Pu 4.0 μB, by the orders' net moments. Spin–orbit coupling is left out, and the functional describes the f moments of Pu badly, so what follows may be far from the truth.", "The chief couplings in meV, each with the first atom's number of such neighbours and how their spins lie: Pu–Pu +27.3 (4 at 7.55 Å, half opposed), −24.9 (4 at 7.55 Å, half opposed).", "All of one atom's couplings add up to: Pu 0.00 meV. In such a sum each counts as positive where it favours this order. In the model, parallel spins lie 4.8 meV per spin below this order, with the structure held.", "Cooled in UppASD, the model ends in a spiral or canted state, 100 meV per spin below this order. In that state the Pu–Pu pairs at 7.55 Å that are opposed in this order have a mean cosine of 0.00, and the Pu–Pu pairs at 7.55 Å that are parallel in this order have a mean cosine of 0.00.", "In a classical Monte Carlo (UppASD) the cooled state orders at 619 K, against 809 K in mean field. That state isn't the collinear order that was calculated. The Curie–Weiss temperature is +37 K for these classical spins.", "The remaining notes are on the crystal's structure and ground state.", "The ground state's moments on plutonium are the spins alone, without the orbital moments that spin–orbit coupling brings. The real moments on plutonium, and their order, may be quite different, or they may vanish.", "The magnetic order is undecided, since the lowest states are too close to rank with confidence.", "The gap depends on the order: in r²SCAN+rVV10 and on the same k-points, another state, with a net moment of 4.0 μB per formula unit, has a gap that is 0.13 eV narrower."]}, "run_times": {"this_property": ["r²SCAN+rVV10 single point, 12 runs (spin-polarised): from 33 s (10 atoms, 4×4×4 k-mesh) to 4.2 min (20 atoms, 32 k-points) on 16 vCPUs (Intel Xeon), summing to 18 min.", "r²SCAN+rVV10 single point (10 atoms, 4×4×4 k-mesh, spin-polarised): 71 s on 4 vCPUs (Intel Xeon).", "UppASD, classical Heisenberg Monte Carlo temperature scan with the model's ground state (4 spins and 16 couplings per cell, supercells of some thousands of spins): 19 s on 16 vCPUs (Intel Xeon).", "Together these used 4.8 vCPU-hours."]}}